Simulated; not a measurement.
{"formula": "SrMgAgZn2", "space_group": "Imm2", "property": "orbital make-up of the electronic states", "method": {"name": "r²SCAN, with Löwdin's projections of the states", "program": "our DFT code", "known_error": "In our tests on 61 crystals, our DFT code and VASP agreed within 0.05 eV on a centre and 1 point on a share nine times in ten, but another choice of orbitals often changes a share by 10 to 60% of itself, and typically moves a centre by 0.1 eV, or by 0.3 for an early metal's d and 0.7 for a metal's p."}, "notes": ["Our DFT code projects the states on free atoms' orbitals, made orthogonal by Löwdin's method, and our own script averages over energy, so counts and shares are approximate.", "A shell's centre is the mean energy of the middle 80% of its filled states, over all its element's atoms, and its marks are the means around their 10% and 90% points. Its count includes its share of the bonds, so a formally empty shell has one too.", "In our tests against measurement (in arXiv:1505.05245 and arXiv:2007.11150), r²SCAN put the d states of Zn and Cd 1.6 to 3.2 eV too high.", "Energies are from the Fermi level, and states are counted down to −12 eV, or −17 for Zn 3d. A shell may have gaps between its marks, so its centre is a mean and needn't be a level. Weight in a distant band can pull a mark far out, and the centre too.", "Densities of states are of both spins, and are converged to about 5%, except beside narrow peaks and in dips. Those at the Fermi level are averaged over about 0.1 eV, so beside a steep edge they take in its tail.", "The empty d shell of Sr is projected on for the shares, and not for the counts.", "The d shell of Sr is wide enough to take in part of the neighbours' states, so its weight at the Fermi level can be too high."], "caution": "Some of these results are doubtful; see the notes after them.", "values": {"filled_shells": {"Ag 4d": {"electrons_per_atom": 9.9, "centre_eV": -5.25, "lower_mark_eV": -5.7, "upper_mark_eV": -4.8}, "Zn 3d": {"electrons_per_atom": 10.0, "centre_eV": -7.37, "lower_mark_eV": -7.6, "upper_mark_eV": -7.1}}, "states_at_the_fermi_level_per_eV_per_atom": 0.54, "mean_states_per_eV_per_atom_in_ranges_from_the_fermi_level": {"−1.5 to 0 eV": 0.41, "−0.3 to 0 eV": 0.53, "0 to 0.3 eV": 0.52, "0 to 1.5 eV": 0.47}, "shares_at_the_fermi_level_percent": {"Sr 4d": 36, "Ag 4d": 1, "the rest": 62}, "states_at_the_fermi_level_per_eV_per_atom_of_its_element": {"Sr 4d": 0.97, "Ag 4d": 0.034, "Zn 3d": 0.006}}, "structure": {"cell": {"a": 4.25, "b": 4.368, "c": 12.056}, "sites": [["Sr", "2a", 0, 0, 0], ["Mg", "2b", 0, 0.5, 0.2521], ["Ag", "2a", 0, 0, 0.6097], ["Zn", "2a", 0, 0, 0.3882], ["Zn", "2b", 0, 0.5, 0.754]], "relaxed_in": "r²SCAN", "starting_structure": "a calculated one from the Alexandria database"}, "ground_state": {"method": "r²SCAN", "program": "our DFT code", "energy_above_hull_meV_per_atom": 44, "magnetic_order": "none"}, "notes_on_the_results": {"notes": ["Within 1.5 eV of the Fermi level the density of states, per eV and atom and averaged over about 0.1 eV, is highest (0.55) at −0.10 eV. It stays above half of that from −1.53 to +1.48 eV, which reaches beyond those 1.5 eV. Within 1.5 eV of the Fermi level it is lowest (0.27) at the upper end of that range.", "The rest of the states lies in shells that aren't named, such as most elements' outer s, or in no orbital, as between the atoms. At the Fermi level it is so large that the named shells are a poor description. Most metals' empty p shells aren't projected on, so their neighbours' counts and shares take in part of that weight."]}, "run_times": {"this_property": ["Our DFT code, r²SCAN single point with density of states, 2 runs (5 atoms, 9×9×9 k-mesh, 16×16×16 k-mesh for the density of states): 20 to 29 s each on 16 vCPUs (AMD EPYC).", "Of these, the runs added for the analysis of the shells (methods run: r²SCAN) used 7.7 vCPU-minutes.", "Of these, the runs added for the analysis of the Fermi level (methods run: r²SCAN) used 5.3 vCPU-minutes.", "A calculation may also rest on runs that weren't added for it."]}}